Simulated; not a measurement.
{"formula": "KAs4O6Cl", "space_group": "P6/mmm", "property": "spin–orbit splittings at the band edges", "method": {"name": "r²SCAN with spin–orbit coupling", "program": "dft", "known_error": "In our tests on 11 semiconductors with no atom heavier than tellurium, r²SCAN's split-off energies were typically 5% under the measured ones (in Carrier and Wei, arXiv:cond-mat/0403409), while its gaps are usually too narrow, and its spin splittings have had only one test against measurement (Sakano et al., arXiv:1205.3005)."}, "notes": ["The bands, and so the gap, were made self-consistent with spin–orbit coupling, with no atom moved.", "The crystal has an inversion, which with time reversal keeps every level twofold, so no band's spins are split.", "Coordinates of k are in the reciprocal axes of the conventional cell.", "The remaining notes are on the crystal's structure and ground state.", "The gap in r²SCAN+rVV10 is typically 20 to 30% too narrow, by our tests."], "structure": {"cell": {"a": 5.237, "c": 8.738}, "sites": [["K", "1a", 0, 0, 0], ["As", "4h", "1/3", "2/3", 0.2933], ["O", "6i", 0.5, 0, 0.1814], ["Cl", "1b", 0, 0, 0.5]], "relaxed_in": "r²SCAN+rVV10", "starting_structure": "a measured one from the Crystallography Open Database"}, "values": {"r²SCAN_gap_without_the_coupling_eV": 3.96, "r²SCAN_gap_with_the_coupling_eV": 3.96, "valence_top_at": "near k = (0.08, 0, 0)", "conduction_bottom_at": "K", "valence_spin_splitting_meV": 0, "valence_spin_splitting_coefficient_α_eV_Å": 0, "conduction_spin_splitting_meV": 0, "conduction_spin_splitting_coefficient_α_eV_Å": 0}, "ground_state": {"method": "r²SCAN+rVV10", "program": "dft", "energy_above_hull_meV_per_atom": 0, "magnetic_order": "none"}, "notes_on_the_results": {"notes": ["Without the coupling, neither edge is a threefold level that lies clear of the other bands, so no split-off energy is given."]}, "run_times": {"this_property": ["r²SCAN single point, 2 runs (12 atoms): 7 s (75 k-points) and 8 s (245 k-points) on 4 vCPUs (AMD EPYC).", "r²SCAN single point with band energies, 2 runs (12 atoms, 75 k-points): 8 s (bands at 27 k-points) and 13 s (bands at 49 k-points) on 4 vCPUs (AMD EPYC).", "r²SCAN+SOC single point with band energies (12 atoms, 75 k-points, with a search for the band edges over many further k-points): 9 s on 16 vCPUs (AMD EPYC).", "Together these used 4.8 vCPU-minutes."]}}